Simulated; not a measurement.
{"reaction": "[HfCl₂(H₂O)₅]²⁺ + Cl⁻ ⇌ [HfCl₃(H₂O)₄]⁺ + H₂O", "what": "Binding of Cl⁻, to give Hf(IV) with 3 × chloride, at a net charge of +1", "ligand": {"name": "chloride", "as_a_neutral_molecule": "HCl", "SMILES_without_its_movable_protons,_and_with_its_donors_numbered": "[Cl-:1]"}, "about": "An equilibrium in water at 25 °C and infinite dilution, of the sort that decides what wet etches, cleans and polishes dissolve and keep in solution. A complex here has one central atom, and is given in its lowest form found, with whatever number of bound waters that has. Ions and ligands are crossed to fill series, so many of these species would really precipitate, polymerise or react further, or form too slowly to be seen, and none of that is considered.", "series": ["Binding of Cl⁻, to give M(IV) with 3 × chloride, at a net charge of +1", "Binding of L, with a charge of −1, to give Hf(IV) with 3 × L, at a net charge of +1", "Binding of Cl⁻, to give Hf(IV) with n × chloride, at a net charge of +4 − n"], "method": {"solvent": "There are two models of the water, both inside a continuum. The fuller one gives each solute 12 explicit outer waters, beyond any that are bound to its centre. The other has no outer waters. The continuum has no hydrogen bonds, and hydrates small or highly charged ions too weakly, so without outer waters a reaction that neutralises charge is often too favourable by many powers of ten.", "structures": "The learned potential OrbMol-v2, with a cheap continuum and corrections from DFT, searched the number of bound waters, the donors, the protons' places, the shape and the conformation. The lowest forms were then relaxed in B3LYP-D4 by PySCF, in C-PCM water with SMD's radii, with def2-SVP on H to F, def2-TZVP on heavier atoms (less the main groups' f functions), and diffuse functions on N, chalcogens and halogens. They were ranked by their free energy in ωB97M-V, the main method, less 8 kJ/mol for each bound water, which is our estimate of its gain from outer waters. The lowest was given outer waters, as were any close second and any likely form with one or two more bound waters, which may last only among outer ones. The lowest of those was then taken, by that method and the potential's vibrations, or by DFT's own where those were in doubt. It's used in every method. The model with no outer waters uses the form from which that cluster was begun, which needn't be its own lowest. Except under its clusters, a species is described below as it is with no outer waters.", "outer_waters": "The learned potential searched about 250 arrangements of the outer waters on that form, and B3LYP-D4 relaxed the whole of the likeliest cluster in which the solute keeps its protons and ligands. Its vibrations are from one-sided differences of DFT's forces, less the potential's estimate of their anharmonic error. A solute X has the chemical potential of X(H₂O)₁₂, less that of (H₂O)₁₂ at a twelfth of the liquid's concentration. One minimum so stands for the liquid's many arrangements. Bound waters may come off as it relaxes, which leaves more than 12 outer ones, and those further ones are subtracted at water's own chemical potential. The solute's conformation isn't searched again among the waters, so it may keep an inner hydrogen bond that they would really open. A free ligand, or an ion with only water's ligands, usually has the mean of two or three independent searches. Any CCSD(T) value with outer waters is ωB97M-V's, plus what CCSD(T) changes in the reaction without them, in which each proton is for this counted as H₃O⁺ less H₂O. There is none if a species has another form among the waters.", "free_energies": "All methods share the terms for nuclear motion: a rigid rotor with B3LYP-D4's unscaled harmonic vibrations, from differences of its forces, with Grimme's free-rotor entropy for modes under about 100 cm⁻¹. Small imaginary wavenumbers, which waters' nearly free turns often give, count as real. The terms include the spin's multiplicity and the symmetry number, which for a complex and its clusters is that of its donors on the nearest ideal polyhedron, halved if it's chiral and its ligand isn't. A linear complex has the whole molecule's, if that is larger. Other forms, conformers and orbital degeneracy aren't counted. Solutes are at 1 mol/L, and water is the pure liquid.", "stand_ins": "So it searched again, with a closed-shell element standing in for the centre, for the outer waters of [HfCl₂(H₂O)₅]²⁺, and for the outer waters of [HfCl₃(H₂O)₄]⁺. DFT relaxed both results with the real element, and the second was taken if it was clearly lower or a new form.", "energies": "Final energies are single points by PySCF, in the def2-TZVPD basis with density fitting, in SMD's continuum of water at 25 °C, with SMD18's radii for Br and I and at least 2 Å for each metal. Elements past Kr have def2's scalar-relativistic core potentials, and there is no other relativity, no spin–orbit coupling and no counterpoise correction. The second continuum is C-PCM, with 1.2 times the van der Waals radii (1.32 Å for H, and at least 2.4 Å for metals) and no surface tensions. The values in a vacuum are on the same structures. There most ions with two or more negative charges don't bind their last electrons, which only the basis holds in. CCSD(T) is a composite estimate of its basis limit in a vacuum, with ωB97M-V's solvation energy added: Hartree–Fock in quadruple zeta, MP2's correlation extrapolated from triple and quadruple zeta (both by PySCF), and Psi4's DLPNO-CCSD(T) less its local MP2 in triple zeta, with its normal cut-offs, but for a tight one on pairs and looser ones on triples. The bases are jun-cc-pV(n+d)Z for H, B to F and Al to Cl, cc-pwCVnZ for the d block, and aug-cc-pwCVnZ less its highest diffuse shell for the heavier p block, with core potentials from Cu on. The d block's outer cores and the heavier p block's d shells are correlated, and other cores are frozen. On 14 small reactions of ours, the local approximation was 0.014 eV (0.6% of their mean size) from canonical CCSD(T) on average, and at most 0.04 eV (3%), and bound every complex a little too weakly.", "water": "With outer waters, a water molecule's chemical potential is the step from (H₂O)₁₂ to (H₂O)₁₃, by the means of about 16 searches of each. Without them, it's that of one molecule in the continuum, at 55.34 mol/L.", "properties": "Charges, spins and Wiberg's bond orders are of ωB97M-V's orbitals in SMD, in intrinsic atomic orbitals that are built on the free atoms' Hartree–Fock orbitals. The frontier levels are that calculation's too, where the lowest empty one is often a diffuse state, and the dipole is about the centre of mass.", "tests": "Of 464 species that were searched again with twice the starts, 13 came out over 14 kJ/mol lower with outer waters, which is 2.5 powers of ten in a constant, and 13 as much higher. The largest fall was 25 kJ/mol. Of 925 searches of outer waters on ions that had several, 1 ended over 25 kJ/mol above their middle one, or the lower of two. Such a stray is left out, but wouldn't be noticed in a complex with a ligand, which nearly always has only one. In 189 reactions with no outer waters, ωB97M-V/def2-QZVPPD was 2.9 kJ/mol from the main method on average (4.2% of their free energies' mean size). In 189 reactions with no outer waters, ωB97M-V by Psi4 was 0.9 kJ/mol from the main method on average (1.3% of their free energies' mean size).", "runs": "The runs below include those on rival forms, whose warnings needn't apply to the forms that are used."}, "results": [{"model": "with 12 outer waters", "equation": "[HfCl₂(H₂O)₅]²⁺ + Cl⁻ ⇌ [HfCl₃(H₂O)₄]⁺ + H₂O", "known_error": "Against 553 binding constants that were measured, or follow from measured constants, ωB97M-V's values with 12 outer waters were 2.5 powers of ten off on average (50% of their mean size), with a mean error of +1.8. The other methods' average misses were: PBE0-D3(BJ) 3.3, r²SCAN-D4 2.9, CCSD(T) 2.5 (on 131). Between like-charged cases that differ only in the ion or the ligand, the 2741 changes were off by 67% of their measured mean size, and 92% of the 1754 of a power of ten or more had the right sign. Within one oxidation state, the 2708 changes were off by 67% of their measured mean size, and 92% of the 1736 of a power of ten or more had the right sign. The check of ωB97M-V, whose marks were 2 powers of ten, 50% and 85%, was missed. For the 270 with a ligand that we class, like this one, as binding by one donor, the mean error was +0.3, with a standard deviation of 1.9. For the 137 with this case's charges, the mean error was +1.3, with a standard deviation of 2.0. For the 39 with this ligand, the mean error was −1.0, with a standard deviation of 2.0. Too few have this ion to give an error for those.", "scatter": "Independent searches of one solute's outer waters scatter by about 6 kJ/mol, which here is a standard deviation of about 1.5 in the value.", "log₁₀ K of binding": {"ωB97M-V": -2.7, "PBE0-D3(BJ)": -2.8, "r²SCAN-D4": -3.8, "CCSD(T)": -1.4}, "agreement": "The 4 methods agree in sign, and span 2.4, or 89% of ωB97M-V's value. They share the structures and the model of the water, whose errors aren't in that spread."}, {"model": "with no outer waters", "equation": "[HfCl₂(H₂O)₅]²⁺ + Cl⁻ ⇌ [HfCl₃(H₂O)₄]⁺ + H₂O", "known_error": "Against 553 binding constants that were measured, or follow from measured constants, ωB97M-V's values with no outer waters were 9.3 powers of ten off on average (185% of their mean size), with a mean error of +9.3. The other methods' average misses were: PBE0-D3(BJ) 10.0, r²SCAN-D4 10.1, LC-ωPBE-D3(BJ) 10.4, CCSD(T) 9.1 (on 188). Between like-charged cases that differ only in the ion or the ligand, the 2741 changes were off by 121% of their measured mean size, and 93% of the 1754 of a power of ten or more had the right sign. Within one oxidation state, the 2708 changes were off by 120% of their measured mean size, and 93% of the 1736 of a power of ten or more had the right sign. The check of ωB97M-V, whose marks were 2 powers of ten, 50% and 85%, was missed. For the 270 with a ligand that we class, like this one, as binding by one donor, the mean error was +6.9, with a standard deviation of 5.1. For the 137 with this case's charges, the mean error was +7.7, with a standard deviation of 4.2. For the 39 with this ligand, the mean error was +8.3, with a standard deviation of 4.2. Too few have this ion to give an error for those.", "log₁₀ K of binding": {"ωB97M-V": 9.7, "PBE0-D3(BJ)": 10.6, "r²SCAN-D4": 10.3, "LC-ωPBE-D3(BJ)": 10.5, "CCSD(T)": 10.9}, "agreement": "The 5 methods agree in sign, and span 1.2, or 12% of ωB97M-V's value. They share the structures and the model of the water, whose errors aren't in that spread.", "in_another_continuum": {"ωB97M-V in C-PCM": 12.4}}], "free_energy's_parts_kJ_per_mol": {"ωB97M-V energy in a vacuum": -931.2, "ωB97M-V SMD solvation": 879.7, "B3LYP-D4 nuclear motion, with spin and symmetry": -3.7, "total with no outer waters": -55.1, "ωB97M-V change to the model with outer waters": 70.5, "total with 12 outer waters": 15.4}, "species": [{"species": "[HfCl₂(H₂O)₅]²⁺", "spin": "singlet", "coordination_number": 7, "shape": "distorted pentagonal bipyramidal", "opposite_each_other": ["Cl and H₂O"], "bonds_to_the_centre": [{"donor": "Cl", "B3LYP-D4_lengths_Å": [2.417, 2.476], "ωB97M-V_bond_orders": [0.91, 0.81]}, {"donor": "H₂O", "B3LYP-D4_lengths_Å": [2.2, 2.208, 2.211, 2.245, 2.272], "ωB97M-V_bond_orders": [0.45, 0.45, 0.4, 0.4, 0.36]}], "ωB97M-V_charges_e": {"Hf": 1.6, "Cl, on average": -0.43, "H₂O, on average": 0.25}, "most_positive_proton": {"on": "O", "ωB97M-V_charge_e": 0.459, "B3LYP-D4_bond_length_Å": 0.973}, "ωB97M-V_levels_eV": {"highest filled": -10.806, "lowest empty": 0.281}, "ωB97M-V_dipole_D": 20.29, "ωB97M-V_SMD_solvation_energy_kJ_per_mol": -1034.1, "CCSD_T1_diagnostic": 0.0132, "B3LYP-D4_zero_point_energy_kJ_per_mol": 332.0, "symmetry_number": 1, "searched": {"relaxations by the learned potential": 264, "constitutions ranked by DFT": 14, "forms that DFT began to relax": 6}, "other_forms": [{"form": "[HfCl₂(H₂O)₆]²⁺", "spin": "singlet", "shape": "dodecahedral", "donors": {"Cl": 2, "H₂O": 6}, "free_energy_above_it_with_no_outer_waters_kJ_per_mol": {"ωB97M-V": -2.9, "PBE0-D3(BJ)": 4.3, "r²SCAN-D4": -1.4, "LC-ωPBE-D3(BJ)": 2.8}}], "forms_compared_with_outer_waters": {"about": "Each is from its own search, and as DFT left it. Their free energies are by ωB97M-V and the learned potential's vibrations, and are unsure by about 10 kJ/mol. ", "forms": [{"form": "[HfCl₂(H₂O)₅]²⁺", "spin": "singlet", "shape": "pentagonal bipyramidal", "donors": {"Cl": 2, "H₂O": 5}, "free_energy_kJ_per_mol": 0}, {"form": "[HfCl₂(H₂O)₆]²⁺", "spin": "singlet", "shape": "dodecahedral", "donors": {"Cl": 2, "H₂O": 6}, "free_energy_kJ_per_mol": 7}]}, "its_clusters_with_outer_waters": [{"hydrogen_bonds_given_to_the_outer_waters": 9, "hydrogen_bonds_taken_from_them": 1, "ωB97M-V_charge_on_them_e": 0.81, "B3LYP-D4_bonds_to_the_centre_Å": {"Cl": [2.491, 2.547], "H₂O": [2.16, 2.169, 2.176, 2.221, 2.253]}, "ωB97M-V_chemical_potential_less_that_with_no_outer_waters_kJ_per_mol": -81.8}]}, {"species": "Cl⁻", "spin": "singlet", "ωB97M-V_most_negative_donor's_charge_e": -1.0, "ωB97M-V_levels_eV": {"highest filled": -8.9, "lowest empty": 2.17}, "ωB97M-V_dipole_D": 0.0, "ωB97M-V_SMD_solvation_energy_kJ_per_mol": -269.7, "CCSD_T1_diagnostic": 0.0066, "B3LYP-D4_zero_point_energy_kJ_per_mol": 0.0, "symmetry_number": 1, "its_clusters_with_outer_waters": [{"hydrogen_bonds_given_to_the_outer_waters": 0, "hydrogen_bonds_taken_from_them": 4, "ωB97M-V_charge_on_them_e": -0.25, "ωB97M-V_chemical_potential_less_that_with_no_outer_waters_kJ_per_mol": -32.2}, {"hydrogen_bonds_given_to_the_outer_waters": 0, "hydrogen_bonds_taken_from_them": 4, "ωB97M-V_charge_on_them_e": -0.27, "ωB97M-V_chemical_potential_less_that_with_no_outer_waters_kJ_per_mol": -30.5}, {"hydrogen_bonds_given_to_the_outer_waters": 0, "hydrogen_bonds_taken_from_them": 4, "ωB97M-V_charge_on_them_e": -0.26, "ωB97M-V_chemical_potential_less_that_with_no_outer_waters_kJ_per_mol": -31.9}]}, {"species": "[HfCl₃(H₂O)₄]⁺", "spin": "singlet", "coordination_number": 7, "shape": "pentagonal bipyramidal", "opposite_each_other": ["Cl and Cl"], "bonds_to_the_centre": [{"donor": "Cl", "B3LYP-D4_lengths_Å": [2.449, 2.449, 2.486], "ωB97M-V_bond_orders": [0.8, 0.8, 0.79]}, {"donor": "H₂O", "B3LYP-D4_lengths_Å": [2.221, 2.221, 2.268, 2.285], "ωB97M-V_bond_orders": [0.43, 0.43, 0.38, 0.36]}], "ωB97M-V_charges_e": {"Hf": 1.42, "Cl, on average": -0.46, "H₂O, on average": 0.24}, "most_positive_proton": {"on": "O", "ωB97M-V_charge_e": 0.454, "B3LYP-D4_bond_length_Å": 0.973}, "ωB97M-V_levels_eV": {"highest filled": -10.616, "lowest empty": 0.376}, "ωB97M-V_dipole_D": 11.66, "ωB97M-V_SMD_solvation_energy_kJ_per_mol": -393.2, "CCSD_T1_diagnostic": 0.0127, "B3LYP-D4_zero_point_energy_kJ_per_mol": 268.6, "symmetry_number": 2, "searched": {"relaxations by the learned potential": 352, "constitutions ranked by DFT": 19, "forms that DFT began to relax": 9}, "other_forms": [{"form": "[HfCl₃(H₂O)₅]⁺", "spin": "singlet", "shape": "dodecahedral", "donors": {"Cl": 3, "H₂O": 5}, "free_energy_above_it_with_no_outer_waters_kJ_per_mol": {"ωB97M-V": 14.0, "PBE0-D3(BJ)": 21.1, "r²SCAN-D4": 16.7, "LC-ωPBE-D3(BJ)": 20.7}}, {"form": "[HfCl₃(H₂O)₃]⁺", "spin": "singlet", "shape": "octahedral", "donors": {"Cl": 3, "H₂O": 3}, "free_energy_above_it_with_no_outer_waters_kJ_per_mol": {"ωB97M-V": 7.6, "PBE0-D3(BJ)": 0.5, "r²SCAN-D4": 5.8, "LC-ωPBE-D3(BJ)": 3.5}}], "B3LYP-D4_harmonic_wavenumbers_cm⁻¹": "86i 78 84 92 118 141 147 163 168 170 180 198 218 235 248 273 286 287 298 316 324 354 360 377 401 418 576 596 610 679 1530 1566 1581 1621 3721 3723 3726 3728 3794 3801 3806 3821", "B3LYP-D4_atoms_Å": "Hf 0.000 0.000 0.000; Cl -0.210 -2.335 -0.707; Cl 2.484 0.025 -0.088; Cl -0.286 2.360 0.591; O 0.679 -0.494 2.057; O -1.879 0.357 -1.249; O 0.514 0.569 -2.084; O -1.769 -0.422 1.356; H 1.617 -0.536 2.308; H 0.145 -0.439 2.868; H -2.505 -0.364 -1.440; H -2.410 1.164 -1.136; H 1.401 0.609 -2.477; H -0.156 0.684 -2.779; H -2.663 -0.198 1.047; H -1.849 -1.243 1.872", "forms_compared_with_outer_waters": {"about": "Each is from its own search, and as DFT left it. Their free energies are by ωB97M-V and B3LYP-D4's vibrations, since the learned potential's were in doubt here.", "forms": [{"form": "[HfCl₃(H₂O)₄]⁺", "spin": "singlet", "shape": "pentagonal bipyramidal", "donors": {"Cl": 3, "H₂O": 4}, "free_energy_kJ_per_mol": 0}, {"form": "[HfCl₃(H₂O)₅]⁺", "spin": "singlet", "shape": "dodecahedral", "donors": {"Cl": 3, "H₂O": 5}, "free_energy_kJ_per_mol": 15}]}, "its_clusters_with_outer_waters": [{"hydrogen_bonds_given_to_the_outer_waters": 7, "hydrogen_bonds_taken_from_them": 3, "ωB97M-V_charge_on_them_e": 0.6, "B3LYP-D4_bonds_to_the_centre_Å": {"Cl": [2.477, 2.515, 2.559], "H₂O": [2.166, 2.199, 2.216, 2.224]}, "ωB97M-V_chemical_potential_less_that_with_no_outer_waters_kJ_per_mol": -51.8}], "the_first_cluster's_B3LYP-D4_atoms_Å": "Hf 0.000 0.000 0.000; Cl -0.084 -2.325 -0.954; Cl 2.467 0.176 -0.660; Cl -0.168 2.307 0.884; O 1.130 -0.543 1.767; O -2.059 0.334 -0.770; O 0.078 0.809 -2.062; O -1.416 -0.791 1.485; H 2.025 -0.975 1.817; H 0.766 -0.525 2.703; H -2.706 -0.424 -0.690; H -2.574 1.142 -0.485; H 0.935 0.856 -2.513; H -0.658 0.745 -2.758; H -2.254 -0.323 1.757; H -1.242 -1.540 2.120; O -1.451 1.578 3.986; H -2.251 1.251 3.519; H -0.956 2.032 3.283; O -3.844 -1.623 -0.523; H -3.540 -2.206 0.191; H -3.883 -2.195 -1.306; O -3.644 2.270 0.109; H -3.329 3.183 0.201; H -4.467 2.307 -0.444; O 1.225 -3.868 1.803; H 1.998 -3.294 2.005; H 0.950 -3.592 0.912; O 2.867 -1.194 4.948; H 1.949 -0.863 4.815; H 3.379 -0.417 5.220; O 0.259 -0.549 4.263; H -0.392 0.198 4.265; H -0.264 -1.372 4.159; O 3.242 -2.002 2.383; H 3.256 -1.732 3.339; H 4.155 -1.953 2.063; O -3.494 0.638 2.302; H -3.672 1.270 1.563; H -4.341 0.217 2.514; O -5.885 2.278 -1.419; H -5.703 1.953 -2.315; H -6.555 1.668 -1.071; O -0.875 -2.798 3.162; H -1.556 -3.465 3.338; H -0.119 -3.271 2.723; O -1.708 0.564 -3.939; H -2.527 1.041 -3.737; H -1.941 -0.397 -3.869; O -2.070 -2.125 -3.628; H -2.974 -2.439 -3.473; H -1.602 -2.285 -2.787"}], "run_times": ["a search by a learned potential (OrbMol-v2, with a cheap continuum), with single points by B3LYP-D4 in C-PCM water in PySCF, 3 runs (3 to 24 atoms): 18 to 300 s each on 8 vCPUs (AMD EPYC).", "relaxation of the likeliest forms by B3LYP-D4 in C-PCM water, in PySCF, 3 runs (16 to 24 atoms): 251 to 653 s each on 8 vCPUs (AMD EPYC).", "a search by a learned potential (OrbMol-v2, with a cheap continuum), with single points and forces by B3LYP-D4 in C-PCM water in PySCF, 2 runs (22 to 24 atoms): 323 to 341 s each on 8 vCPUs (AMD EPYC).", "relaxation of the likeliest forms by B3LYP-D4 in C-PCM water, in PySCF (3 atoms): 17 s on 4 vCPUs (AMD EPYC).", "vibrations by B3LYP-D4 in C-PCM water, in PySCF (3 atoms): 5 s on 4 vCPUs (AMD EPYC).", "def2-TZVPD single points in PySCF, in four functionals in SMD water, and in ωB97M-V also in C-PCM and a vacuum, 11 runs (1 to 21 atoms): 9 to 595 s each on 4 vCPUs (AMD EPYC).", "vibrations by B3LYP-D4 in C-PCM water, in PySCF, 6 runs (13 to 21 atoms): 193 to 620 s each on 16 vCPUs (AMD EPYC).", "a search of outer waters by a learned potential (OrbMol-v2, with a cheap continuum), 7 runs (37 to 57 atoms): 419 to 1,247 s each on 32 vCPUs (AMD EPYC, Intel Xeon).", "relaxation with outer waters by B3LYP-D4 in C-PCM water, in PySCF, 11 runs (37 to 57 atoms): 310 to 1,846 s each on 16 vCPUs (AMD EPYC, Intel Xeon).", "a search of outer waters by a learned potential (OrbMol-v2, with a cheap continuum), with a closed-shell stand-in for the centre, 4 runs (52 to 57 atoms): 808 to 1,627 s each on 32 vCPUs (AMD EPYC, Intel Xeon).", "def2-TZVPD single points in PySCF, in three functionals in SMD water, 2 runs (55 to 57 atoms): 647 to 881 s each on 32 vCPUs (AMD EPYC).", "def2-TZVPD single points in PySCF, in three functionals in SMD water, 2 runs (52 to 54 atoms): 983 to 1,197 s each on 16 vCPUs (AMD EPYC).", "vibrations with outer waters by B3LYP-D4 in C-PCM water, in PySCF, 10 runs (37 to 55 atoms): 642 to 2,929 s each on 32 vCPUs (AMD EPYC, Intel Xeon).", "single point by B3LYP-D4 in C-PCM water, in PySCF (1 atoms): 11 s on 4 vCPUs (AMD EPYC).", "def2-TZVPD single points in PySCF, in three functionals in SMD water, 3 runs (37 atoms): 535 to 639 s each on 8 vCPUs (AMD EPYC, Intel Xeon)."]}